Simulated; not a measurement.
{"formula": "Ti4AgIn", "space_group": "Cmmm", "property": "optical response and colour of a metal", "method": {"name": "r²SCAN", "program": "dft", "known_error": "In our tests on 21 metals, its reflectance near 633 nm missed the measured one by 4 percentage points in the median, but by 19 to 28 in copper, TiN and AuAl₂, and in an earlier test by 38 in VN."}, "notes": ["The spectrum is that of independent particles, without local fields or spin–orbit coupling. The free electrons' damping isn't calculated, but taken as 0.1 eV. The transitions between bands are smeared by 0.1 eV, and their lifetimes, which would smooth peaks and dips, are left out.", "A reflectance is a flat surface's at normal incidence, and the colour is that of its mirror reflection in daylight. They and ε are means over polarisations. The film is free-standing and has that mean ε, and the sunlight is AM1.5G. The sphere is far smaller than the wavelength, and a value for a range is a mean over photon energy.", "The lowest plasmon is taken as the first energy at which ε₁ rises through zero with an ε₂ under 2, or under 5 if that zero is sharp. The strongest peak of energy loss can lie far higher. Over 8 eV ε₁ often grazes zero, so the plasmon can be many eV wide, and another zero could have counted. Its energy hasn't been tested against measurement."], "values": {"unscreened_plasma_energy_of_free_electrons_eV": 3.28, "polarisation_of_plasmon_and_onset": "none, as they are those of the mean ε", "lowest_plasmon_eV": 12.96, "interband_onset_eV": null, "reflectance_percent": {"450 nm": 53, "550 nm": 59, "633 nm": 58, "650 nm": 58}, "permittivity_at_633_nm": {"ε1": -0.31, "ε2": 24}, "interband_ε2": {"0.5 eV": 47, "0.75 eV": 46, "1 eV": 38, "1.25 eV": 37, "1.5 eV": 38, "2 eV": 24, "3 eV": 17, "5 eV": 6.7}, "plasmonic_quality_−ε1/ε2_at_633_nm": 0.01, "colour_CIELAB": {"L*": 81, "a*": -2, "b*": 4, "C*": 5}, "sunlight_absorbed_by_an_opaque_piece_percent": 40, "daylight_through_a_10_nm_film_percent": 19, "width_of_hyperbolic_range_eV": 0.0, "absorption_of_a_small_sphere_in_water_um2_per_um3": {"400 to 700 nm": 14, "700 to 1350 nm": 3.9}, "mean_interband_ε2_from_800_to_2500_nm": 41}, "structure": {"cell": {"a": 3.997, "b": 13.355, "c": 3.995}, "sites": [["Ti", "4i", 0, 0.3238, 0], ["Ti", "4j", 0, 0.1752, 0.5], ["Ag", "2a", 0, 0, 0], ["In", "2c", 0.5, 0, 0.5]], "relaxed_in": "r²SCAN", "starting_structure": "a calculated one from the Alexandria database"}, "ground_state": {"method": "r²SCAN", "program": "dft", "energy_above_hull_meV_per_atom": 6, "magnetic_order": "none"}, "notes_on_the_results": {"notes": ["The mean ε₁ first rises through zero at 0.43 eV, but with an ε₂ of 55 that is too damped to count as a plasmon. The lowest zero that is sharp, or has little loss, is the plasmon at 12.96 eV.", "Up to 8 eV, the mean ε₂ of the transitions between bands has local peaks of 49 at 0.6 eV and 7.8 at 6.0 eV. It is already over 1 at 0.3 eV, the lowest energy that is looked at, so no onset is given. A clear window, in which it stays under 1 just above the plasmon, is looked for only where the plasmon lies under 5 eV.", "At 633 nm, by axis, ε is 3.3 + 25i along a, −8.0 + 23i along b and 3.8 + 24i along c. Depending on the polarisation, it reflects 55% along a, 63% along b and 55% along c, a contrast of 9 points by the unrounded values.", "The absorption of a small sphere of it in water has no strong, clear peak between 0.5 and 5 eV, but rises to 78 μm² per μm³ by 5 eV. The sphere's plasmon needs ε₁ near −3.5 and a small ε₂.", "From 2.87 eV to 3.68 eV, ε₁ is negative for one polarisation and positive for another, and that is the widest of several such stretches. But to count as hyperbolic it has to be larger in size than ε₂ in both, and no such range is 0.05 eV wide. Within that stretch it comes nearest at 3.43 eV, where ε is −3.6 + 12i along a, 3.3 + 11i along b and −3.4 + 13i along c."]}, "run_times": {"this_property": ["r²SCAN single point with independent-particle optics (6 atoms, 576 k-points, 52 empty bands): 13 min on 4 vCPUs (AMD EPYC)."]}}